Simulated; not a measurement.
{"step": "SiF3I* → SiF2I* + F*", "face": "δ-Ni₂Si(100)", "about": "Part of a network of reactions for the thermal atomic layer deposition of Ni2Si on itself. The slab was cut from the crystal at rev-vdW-DF2's lattice (a = 5.016, b = 3.715, c = 7.040 Å), and is 6.9 Å thick, with its lowest 44% of atoms held and Ni outermost. In rev-vdW-DF2 it had the lowest surface energy, by only 1 to 3%, of 57 endings of 9 low-index faces that aren't polar, each in its smallest cell, at chemical potentials midway between those of the film's equilibria with its two neighbouring solids. In rev-vdW-DF2's tests of this slab with Cl, CO and an adatom, a finer k-mesh than the energies' moved an energy of adsorption by up to 0.007 eV (0.5%), a wider cell (where the site was the same) by 0.009 eV (0.7%), and more held layers by 0.07 eV (5.0%), where the percentages are of those energies' mean size. The film is taken to be this form of the crystal, though it may grow in another, or be amorphous.", "method": "Plane-wave PAW DFT in our DFT code. rev-vdW-DF2 made the structures and vibrations, from starts that learned potentials proposed, and r²SCAN+rVV10, optB88-vdW and RPBE are single points on those structures. optB88-vdW is close kin to rev-vdW-DF2, so their agreement shows little, and RPBE has no dispersion, so it binds large fragments too weakly. A star marks what is adsorbed. Each fragment is alone in its cell on a clean face, where a film that grows is crowded and rough. Energies are electronic, with no zero-point energy unless they say so. The slab is Ni48Si24, with its lowest 32 atoms held, in a cell of 1.05 nm² by 25 Å, with a dipole correction. Its k-mesh is 2×2 shifted for structures and 3×3 for energies, which are extrapolated from a Gaussian smearing of 0.2 eV. Each energy had a search for lower electronic states. rev-vdW-DF2's also tested for a magnet, and the other methods have spin only where it found one. Wavenumbers are with the slab held still, so by the reduced mass the stretch of a bond to one of its atoms is too low, by up to about half where that atom is much the lighter. Reactants and products are each at their lowest found, and apart, from runs that aren't among those timed here. For a metal complex that any cycle doses, a whole silane, H2, O2, O3 and N2O, that is only among the forms in which it lands from the gas. Free molecules and solids were relaxed in rev-vdW-DF2 too, in cells and meshes of their own, and each method has one cutoff for them and the slab. Atoms count as bonded within 1.22 times the sum of their covalent radii plus 0.1 Å, and hollows of different stacking aren't told apart.", "search": "The learned potential PET-MAD began 36 scans and 80 guesses with the bonds half made, and refined the lowest, which it also tried at 24 other places. Another learned potential climbed from 32 copies of the lowest tops. DFT tried 2 of the lowest paths, and a lower one may exist. Moves between sites and conformers are taken to be faster than the step. One calculator jumped between all these structures, which is the likely cause of any warning on its trajectory's energy.", "known_errors": ["Against 15 barriers of small molecules on Ru, Rh, Ir and NiAl, derived from measurements (three are those of functionals that match molecular beams, one of them RPBE), the mean absolute error was 0.41 eV (46% of the mean size) in rev-vdW-DF2, 0.50 (55%) in r²SCAN+rVV10, 0.35 (39%) in optB88-vdW and 0.16 (18%) in RPBE. On average rev-vdW-DF2 put the 7 from the gas 0.56 eV (77%) too low, the 5 splittings on the surface 0.29 eV (31%) too low and the 3 recombinations 0.28 eV (22%) too high. In rev-vdW-DF2, 29 differences between them of over 0.2 eV (0.87 on average) were 58% off, and 86% had the right sign. So rev-vdW-DF2 missed our pass mark (0.2 eV and 25%, with differences under 50% off and 85% right in sign). RPBE met it. Trends between faces are barely tested. No measured case had a halogen, a precursor or a large ligand, or was on Mo or a silicide.", "A random 162 steps were searched again on PET-MAD alone, about three times as hard and from another seed. In rev-vdW-DF2 its top was over 0.1 eV lower (about 14% of a typical barrier) in 24, and that much higher in 11. Only 10 of the lower ones were converged saddles that lead to the products, and those were at most 0.5 eV lower.", "As a test of the program alone, VASP made r²SCAN+rVV10 single points on the same structures for 1099 steps of smaller fragments without spin. Its barriers differed from our DFT code's by a mean 0.004 eV (0.6% of their mean size), and by at most 0.03."], "outcome": "The top is a saddle that was converged on DFT's forces, with a negative curvature along its mode. DFT relaxations from its two sides gave the structures before and after it. Those could stop at 0.05 eV/Å, so either may be a shelf and no true minimum. It's the highest point of a path of several stages, not all of which DFT followed.", "top_above_the_reactants_eV": {"rev-vdW-DF2": 0.79, "r²SCAN+rVV10": 0.81, "optB88-vdW": 0.85, "RPBE": 1.01, "range": "0.22 eV, 25% of their mean size (0.06 eV without RPBE)"}, "top_above_the_free_molecule_eV": {"rev-vdW-DF2": 0.0, "r²SCAN+rVV10": -0.16, "optB88-vdW": 0.01, "RPBE": 0.92, "range": "1.08 eV, 396% of their mean size (0.17 eV without RPBE)", "signs": "differ, but only by RPBE's"}, "reaction_energy_eV": {"rev-vdW-DF2": -0.8, "r²SCAN+rVV10": -0.77, "optB88-vdW": -0.71, "RPBE": -0.51, "range": "0.29 eV, 42% of their mean size (0.09 eV without RPBE)", "signs": "agree"}, "rates": {"about": "By transition-state theory, at kT/h over the highest in free energy of the top and the two sides, with no tunnelling, diffusion or count of equivalent paths. Where two fragments meet, a constant is per site, and is to be multiplied by both coverages. The adsorbate's atoms vibrate harmonically on a rigid slab, with imaginary modes and those under 50 cm⁻¹ raised to that, which understates the entropy of what is loosely bound.", "°C": [200, 300, 400], "forward": {"rev-vdW-DF2_zero_point_change_to_the_top_eV": -0.05, "rev-vdW-DF2_prefactor_over_the_top_at_300_°C_per_s": "1.5e+12", "log10_rate_constant_per_s": {"rev-vdW-DF2": [4.3, 5.7, 6.7], "r²SCAN+rVV10": [4.1, 5.5, 6.5], "optB88-vdW": [3.6, 5.1, 6.2], "RPBE": [1.9, 3.7, 5.0], "range": [2.4, 2.0, 1.7], "range_without_RPBE": [0.7, 0.6, 0.5]}}, "backward": {"rev-vdW-DF2_zero_point_change_to_the_top_eV": -0.01, "rev-vdW-DF2_prefactor_over_the_top_at_300_°C_per_s": "1.9e+12", "log10_rate_constant_per_s": {"rev-vdW-DF2": [-4.5, -1.6, 0.5], "r²SCAN+rVV10": [-4.4, -1.5, 0.6], "optB88-vdW": [-4.3, -1.4, 0.7], "RPBE": [-3.8, -1.0, 1.0], "range": [0.7, 0.6, 0.5], "range_without_RPBE": [0.2, 0.2, 0.2]}}, "from_the_gas": {"about": "Of an ideal gas that is trapped at every collision, and then either leaves or takes this step, on 15 sites a nm².", "collisions_per_site_and_s_at_10_Pa": [5500.0, 5000.0, 4600.0], "log10_chance_per_collision": {"rev-vdW-DF2": [-4.3, -4.1, -4.0], "r²SCAN+rVV10": [-2.6, -2.8, -2.8], "optB88-vdW": [-4.4, -4.2, -4.0], "RPBE": [-14.1, -12.2, -10.9], "range": [11.5, 9.4, 8.1], "range_without_RPBE": [1.8, 1.4, 1.2]}}}, "in_rev-vdW-DF2": {"apart": {"SiF3I*": "I to 1 Ni", "F*": "F to 1 Si", "SiF2I*": "Si to 2 Ni; I to 2 Ni"}, "along_the_path": {"before": {"eV_against_the_top_on_the_structures_mesh": -0.28, "parting_F1–Si2_Å": 1.74, "bonded": "F to 1 Ni; Si to 1 Ni; I to 1 Ni"}, "top": {"eV_against_the_top_on_the_structures_mesh": 0.0, "parting_F1–Si2_Å": 2.22, "bonded": "F to 1 Ni; Si to 1 Ni; I to 1 Ni"}, "after": {"eV_against_the_top_on_the_structures_mesh": -0.29, "parting_F1–Si2_Å": 2.98, "bonded": "F to 2 Ni; Si to 1 Ni; I to 1 Ni"}}, "at_the_top": {"bonds_to_the_slab_Å": {"F1–Ni(s)": [1.97], "Si2–Ni(s)": [2.2], "I5–Ni(s)": [2.56]}, "own_bonds_Å": {"F1–Si2": 2.22, "Si2–F3": 1.62, "Si2–F4": 1.6, "Si2–I5": 2.57}, "bader_charge_e": -0.42, "bader_charges_e": {"F1": -0.69, "Si2": 2.27, "F3": -0.87, "F4": -0.83, "I5": -0.31}, "work_function_eV": {"clean": 4.95, "with_it": 5.52}, "d_band_centre_of_the_bonded_atoms_when_clean_eV": -1.34, "largest_move_of_a_slab_atom_Å": 0.34, "wavenumbers_cm-1": "178i 26 38 46 100 113 137 166 182 227 333 372 378 775 865", "structure_Å": "F1 0.00 0.00 1.62; Si2 -1.96 -0.97 2.00; F3 -3.39 -1.73 2.09; F4 -1.24 -1.52 3.32; I5 -2.82 1.39 2.54; Ni(s) -0.83 -0.95 0.11; Ni(s) -3.36 1.58 0.05"}}, "notes": ["SiF3I* is taken as it lands from the gas, with no full bond from its Si to the slab. A form with one may be much lower, and may be the one in which it lands on another face."], "doubts": ["Some of these results are doubtful; see the notes after them."], "notes_on_the_results": {"doubts": ["SiF2I* is 0.28 eV higher in rev-vdW-DF2 in the lowest pose found with no bond past the usual limit."]}, "run_times": ["a search for a fragment's poses with the learned potential PET-MAD (77 atoms): 552 s on 16 vCPUs (AMD EPYC).", "a search for a step's saddles with the learned potential PET-MAD (77 atoms): 5,645 s on 16 vCPUs (Intel Xeon).", "rev-vdW-DF2 search for a saddle and its ends in our DFT code, with the learned potential PET-MAD choosing the steps (77 atoms): 489 s on 16 vCPUs (AMD EPYC).", "rev-vdW-DF2 relaxation of a slab in our DFT code (72 atoms): 23 s on 16 vCPUs (AMD EPYC).", "rev-vdW-DF2 single point on a slab in our DFT code, with a search for lower electronic states, 3 runs (72 to 77 atoms): 17 to 736 s each on 16 vCPUs (AMD EPYC, Intel Xeon).", "r²SCAN+rVV10 single point on a slab in our DFT code, with a search for lower electronic states, 2 runs (72 to 77 atoms): 100 to 125 s each on 16 vCPUs (AMD EPYC).", "optB88-vdW single point on a slab in our DFT code, with a search for lower electronic states, 2 runs (72 to 77 atoms): 37 to 333 s each on 16 vCPUs (AMD EPYC, Intel Xeon).", "RPBE single point on a slab in our DFT code, with a search for lower electronic states, 2 runs (72 to 77 atoms): 30 to 121 s each on 16 vCPUs (AMD EPYC, Intel Xeon).", "searches for saddles and their ends with a learned potential, and not DFT (77 atoms): 23 s on one shared H100.", "rev-vdW-DF2 force constants of an adsorbate by finite differences in our DFT code (77 atoms): 361 s on 16 vCPUs (AMD EPYC)."]}